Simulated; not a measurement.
{"formula": "Co4SnSe8", "space_group": "F-43m", "property": "dielectric response", "method": {"name": "r²SCAN perturbation theory, at 0 K", "program": "dft", "known_error": "In our tests against measurements, in r²SCAN, electronic permittivities over 5, in transition metals' compounds, were typically 16% too high (12 crystals), and static ones under 20 in those compounds were 13% off (10, mostly measured at room temperature)."}, "notes": ["In our tests on crystals that have gaps under 1.5 eV and no Pb or Bi, the electronic permittivity was up to 40% off.", "The indices and the reflectance, at normal incidence, hold well below the gap and above the vibrations, and the polarisability is by Clausius and Mossotti's relation.", "Tensors have x along a and y in the plane of a and b, and a Born tensor is that of the atom at its site's listed position, with a row for each direction of the field. An element's sites are numbered in the structure's order.", "The listed frequencies are harmonic, at Γ and transverse, with each degenerate set given once. Stability away from Γ wasn't calculated.", "The static permittivity is for a cell that keeps its shape, so it leaves out any part from a piezoelectric strain.", "The values leave out spin–orbit coupling.", "The remaining notes are on the crystal's structure and ground state.", "With spin–orbit coupling a gap in r²SCAN is usually too narrow, so it needn't be nearer the real one than the gap without."], "caution": "Some of these results are doubtful; see the notes after them.", "values": {"static_permittivity": 18.4, "electronic_permittivity": 17.8, "ionic_permittivity": 0.57, "refractive_index": 4.22, "principal_refractive_indices": [4.224, 4.224, 4.224], "birefringence": 0.0, "reflectance_below_the_gap": 0.381, "electronic_polarisability_Å3_per_formula_unit": 55.1, "static_permittivity_tensor": [[18.4, 0, 0], [0, 18.4, 0], [0, 0, 18.4]], "electronic_permittivity_tensor": [[17.8, 0, 0], [0, 17.8, 0], [0, 0, 17.8]], "born_charges_e": [{"site": "Co", "mean": 0.25, "tensor": [[0.25, 0.79, 0.79], [0.79, 0.25, 0.79], [0.79, 0.79, 0.25]]}, {"site": "Sn", "mean": 2.15}, {"site": "Se1", "mean": -0.84, "tensor": [[-0.84, 0.06, 0.06], [0.06, -0.84, 0.06], [0.06, 0.06, -0.84]]}, {"site": "Se2", "mean": 0.05, "tensor": [[0.05, 0.35, 0.35], [0.35, 0.05, 0.35], [0.35, 0.35, 0.05]]}], "infrared_active_frequencies_cm-1": [94, 143, 190, 242, 273, 280], "permittivity_that_each_adds": [0.06, 0.03, 0.09, 0.09, 0.23, 0.07], "other_optical_frequencies_cm-1": [103, 135, 153, 174, 203, 242, 259, 260, 293], "highest_polar_longitudinal_frequency_cm-1": 281}, "structure": {"cell": {"a": 10.283}, "sites": [["Co", "16e", 0.3809, 0.3809, 0.3809], ["Sn", "4a", 0, 0, 0], ["Se", "16e", 0.1432, 0.1432, 0.1432], ["Se", "16e", 0.6081, 0.6081, 0.6081]], "relaxed_in": "r²SCAN", "starting_structure": "a calculated one from the Alexandria database"}, "ground_state": {"method": "r²SCAN", "program": "dft", "energy_above_hull_meV_per_atom": 32, "magnetic_order": "none"}, "notes_on_the_results": {"notes": ["The k-mesh may be coarse for the vibrations. It wasn't refined further, since a small error in their forces would change the static permittivity by under 4%.", "The least direct gap is only 0.59 eV in r²SCAN, whose gaps are usually too narrow, so the electronic permittivity and the figures that grow with it may be too large. In our tests r²SCAN's ε∞ was 7% above measurement in GaAs, but 29% in Cu₂O, whose band edge has d states.", "Of the 0.57 that the ions add to the mean permittivity, 0.23 comes from the vibration at 273 cm⁻¹ (kinetic energy 82% Co and 18% Se), 0.09 from that at 190 cm⁻¹ (94% Se) and 0.09 from that at 242 cm⁻¹ (63% Se and 34% Sn). The polar vibrations' mean frequency, weighted by what each adds and taken over inverse squares, is 186 cm⁻¹.", "The lowest optical vibration's kinetic energy is 49% Sn and 43% Se, and the highest one's 92% Co.", "The remaining notes are on the crystal's structure and ground state.", "At its size, the gap in r²SCAN is typically 20 to 40% too narrow, by our tests, and can be under half the real one."]}, "run_times": {"this_property": ["r²SCAN DFPT Γ-point phonons, permittivity and Born charges with their ground state (13 atoms, 5×5×5 k-mesh, 7×7×7 k-mesh for the density and further k-points of its own for the field's response): 68 s on 16 vCPUs (AMD EPYC)."]}}